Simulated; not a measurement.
{"formula": "Sr3Ir4Si4", "space_group": "I-43m", "property": "plasma frequency and Fermi velocity", "method": {"name": "r²SCAN", "program": "The DFT code and BoltzTraP2 26.3.1", "known_error": "In our tests on 28 metals, its plasma frequencies missed the measured ones by 13% in the median and were mostly too high, most of all in the magnets Fe and FeSn, at 1.7 and 2.6 times the measured."}, "notes": ["BoltzTraP2 interpolated the bands from 104 irreducible k-points. The sums over the Fermi surface are at 300 K, without spin–orbit coupling. The plasma frequency is Drude's, unscreened. All electrons are taken to have one mean free path λ, which isn't calculated. Correlations that make electrons heavier are left out."], "structure": {"cell": {"a": 7.562}, "sites": [["Sr", "6b", 0, 0.5, 0.5], ["Ir", "8c", 0.1376, 0.1376, 0.1376], ["Si", "8c", 0.3166, 0.3166, 0.3166]], "relaxed_in": "r²SCAN", "starting_structure": "a calculated one, made by putting other elements into a structure from the Materials Project or the Crystallography Open Database and relaxing it with the learned potential PET-OMat"}, "values": {"plasma_frequency_eV": 2.19, "rms_fermi_velocity_1e5_m_per_s": 2.67, "resistivity_times_mean_free_path_1e-16_ohm_m2": 32.6}, "ground_state": {"method": "r²SCAN", "program": "dft", "energy_above_hull_meV_per_atom": 13, "magnetic_order": "none"}, "notes_on_the_results": {"notes": ["On their own k-mesh, these sums have 0.51 states per eV and atom at the Fermi level."]}, "run_times": {"this_property": ["r²SCAN single point with band energies, 2 runs (11 atoms, 6×6×6 k-mesh): 17 s (bands at 20 k-points) and 24 s (bands at 47 k-points) on 4 vCPUs (AMD EPYC).", "r²SCAN single point with band energies, 3 runs (11 atoms, 6×6×6 k-mesh): from 12 s (bands at 104 k-points) to 33 s (bands at 320 k-points) on 16 vCPUs (AMD EPYC), summing to 72 s.", "BoltzTraP2, band interpolation and Boltzmann transport, 3 runs (11 atoms, 3 bands): from 4 s (20 irreducible k-points) to 4 s (104 irreducible k-points) on 4 vCPUs (AMD EPYC), summing to 12 s.", "Together these used 23 vCPU-minutes."]}}